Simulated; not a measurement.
{"formula": "NaAg2PuCl6", "space_group": "R-3", "property": "electric field gradients and quadrupole couplings", "method": {"name": "r²SCAN+U (U = 1 eV on Pu)", "program": "dft", "known_error": "In our tests on 74 crystals, none a known magnet or with a U, 83 quadrupole couplings lay typically 10% from the measured ones, but small ones can be far off, and in four salts with nearly degenerate d orbitals Fe's Mössbauer splittings were mostly 1.6 to 3 times too large."}, "notes": ["The gradients are for atoms at rest. Vzz is the tensor's principal value of largest size. A coupling is the size of eQVzz/h, for the isotope's tabulated quadrupole moment Q (Stone, IAEA, INDC(NDS)-0833, 2021).", "Spin–orbit coupling is left out, which can move the gradients at and beside Pu. In our tests it moved some heavy elements' by next to nothing, and Bi's in Bi₂Se₃ by over half.", "The remaining notes are on the crystal's structure and ground state.", "With spin–orbit coupling a gap in r²SCAN+U is usually too narrow, so it needn't be nearer the real one than the gap without.", "r²SCAN+U can choose the wrong magnetic order, or give one to a crystal that really has none."], "caution": "The crystal's structure or ground state is in some doubt; see the notes after the results.", "values": {"sites": {"Na": {"Vzz_1e21_V_per_m2": 0.032, "asymmetry": 0.39, "isotope": "23Na", "quadrupole_coupling_size_MHz": 0.08, "highest_NQR_line_MHz": 0.041}, "Ag": {"Vzz_1e21_V_per_m2": 2.75, "asymmetry": 0.06}, "Pu": {"Vzz_1e21_V_per_m2": null}, "Cl": {"Vzz_1e21_V_per_m2": 4.62, "asymmetry": 0.11, "isotope": "35Cl", "quadrupole_coupling_size_MHz": 9.12, "highest_NQR_line_MHz": 4.57}}}, "structure": {"cell": {"a": 6.908, "c": 19.331}, "sites": [["Na", "3a", 0, 0, 0], ["Ag", "6c", 0, 0, 0.3106], ["Pu", "3b", 0, 0, 0.5], ["Cl", "18f", 0.0099, 0.317, 0.5874]], "relaxed_in": "r²SCAN+U (U = 1 eV on Pu)", "starting_structure": "a calculated one from the Alexandria database"}, "ground_state": {"method": "r²SCAN+U", "program": "dft", "energy_above_hull_meV_per_atom": 24, "magnetic_order": "ferromagnetic", "kind_of_order_is_decided_in_this_method": false}, "notes_on_the_results": {"notes": ["In 10²¹ V/m², Vzz comes out as +11.6 (asymmetry 0.16) at Pu. That isn't given as a value, since the f shell may be partly filled, and this calculation can't be relied on for which of its orbitals are filled.", "Among the atoms of Cl, Vzz lies along 3 different directions.", "By Löwdin's projections, Cl's p orbital along the axis of Vzz holds 1.79 electrons, and the two across it 1.87 each on average. These counts move charge from anions to cations, so they compare only between sites with like neighbours, and to about 0.03 electron. In our tests an imbalance of under 0.2 electron followed the gradient poorly.", "The gradients are those of the magnetic state, whose order, uneven filling of the orbitals or slight distortion can give a site a gradient or an asymmetry that the structure's symmetry forbids. Where it makes a site's atoms differ, the largest is given. Vzz runs from +4.04 to +4.62 at Cl. An NQR line leaves out the hyperfine field of that order, which would split it.", "The remaining notes are on the crystal's structure and ground state.", "The ground state's moments on plutonium are the spins alone, without the orbital moments that spin–orbit coupling brings. The real moments on plutonium, and their order, may be quite different, or they may vanish.", "The magnetic order is undecided, since the lowest states are too close to rank with confidence.", "An order of the f orbitals strains the crystal by up to 0.4%, which is averaged out in the structure that is given.", "The electrons with a U may settle in several states, and this is the lowest that a search found in this cell."]}, "run_times": {"this_property": ["r²SCAN+U single point with electric field gradients (10 atoms, 180 k-points, spin-polarised): 62 s on 16 vCPUs (Intel Xeon).", "r²SCAN+U single point (10 atoms, 180 k-points, spin-polarised): 78 s on 16 vCPUs (Intel Xeon).", "Together these used 37 vCPU-minutes."]}}